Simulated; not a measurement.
{"formula": "CuMoO4", "space_group": "P-1", "property": "Bader charges", "method": {"name": "r²SCAN+U (U = 3 eV on Cu and 2.7 eV on Mo), with Bader's analysis of the density", "program": "our DFT code", "known_error": "In our tests on over 100 crystals, our DFT code's and VASP's mean charges of an element differed by 0.01 e in the median, and by about 0.3 e at most, in perchlorates, where our DFT code's match a calculation with all the electrons."}, "notes": ["Sites are numbered by element in the order of the structure's list, and are given only where an element's atoms differ by 0.05 e or more.", "A Bader charge is not an oxidation state: in a salt it's usually smaller, and in an alloy it also counts how the atoms share the space.", "Our own script averages the atoms' charges, and gives any maximum of the density on a bond between two like atoms of a non-metal or metalloid to those atoms.", "The remaining notes are on the crystal's structure and ground state.", "A crystal with this formula and space group has been made, but this one began from another, predicted structure, and needn't have the same arrangement of atoms.", "In our tests on ten oxides and oxychlorides of divalent Cu, the gap in r²SCAN with a U missed measured ones by 0.4 eV on average, and was from 1.0 too narrow to 0.4 too wide.", "r²SCAN+U can choose the wrong magnetic order, or give one to a crystal that really has none."], "values": {"mean_charges_e": {"Cu": 1.3, "Mo": 2.84, "O": -1.03}, "charges_of_unlike_sites_e": {"O1": -1.03, "O2": -1.01, "O3": -0.94, "O4": -1.15}, "mean_basin_volumes_Å3": {"Cu": 9.4, "Mo": 9.3, "O": 13.4}}, "structure": {"cell": {"a": 5.154, "b": 5.308, "c": 5.804, "alpha": 113.42, "beta": 92.65, "gamma": 95.43}, "sites": [["Cu", "2i", 0.2398, 0.0426, 0.1491], ["Mo", "2i", 0.2425, 0.4445, 0.7951], ["O", "2i", 0.0734, 0.7341, 0.2161], ["O", "2i", 0.1557, 0.7675, 0.7982], ["O", "2i", 0.3459, 0.2618, 0.5016], ["O", "2i", 0.4044, 0.3032, 0.0252]], "relaxed_in": "r²SCAN+U (U = 3 eV on Cu and 2.7 eV on Mo)", "starting_structure": "a calculated one from the Open Quantum Materials Database"}, "ground_state": {"method": "r²SCAN+U", "program": "our DFT code", "energy_above_hull_meV_per_atom": 32, "magnetic_order": "antiferromagnetic"}, "notes_on_the_results": {"notes": ["The remaining notes are on the crystal's structure and ground state.", "The crystal lies 32 meV per atom above another structure of this formula, a measured one (COD 1535336) in space group P-1 too but with its atoms arranged differently."]}, "run_times": {"this_property": ["Our DFT code, r²SCAN+U single point with Bader charges (24 atoms, 144 k-points, spin-polarised): 65 s on 16 vCPUs (AMD EPYC)."]}}